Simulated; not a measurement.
{"formula": "Sc3PtO", "space_group": "Cmcm", "property": "relaxed structure and formation energy", "method": {"name": "r²SCAN", "program": "dft", "known_error": "On compounds other than oxides and halides in our tests, it missed measured formation enthalpies by 0.06 eV per atom and volumes by 1.6% on average. Its competing phases and elements may have used one too. Put on one zero, their energies agreed within 0.13 meV per atom in nine of ten, but about one magnetic run in fifty ended in another state."}, "notes": ["A learned potential took the relaxation's first steps, and DFT finished it. No distortion of lower symmetry was looked for, except any that an order of spins or orbitals brings, so the crystal may be unstable against one.", "The values with spin–orbit coupling rest on a further run, with no atom moved. All the others leave it out.", "The hull is built from a list of measured and predicted phases of these elements, in the same method. Most of those were relaxed by a learned potential and then loosely by DFT, which in a few left the potential's cell as it was.", "In our tests the cohesive energies of 22 transition metals missed by 0.4 eV per atom on average, and a compound carries its elements' errors in proportion.", "The states at the Fermi level are averaged over about 0.1 eV.", "A label such as Sc1 counts that element's sites, in the structure's order.", "The formation energy is relative to hcp Sc (ferromagnetic in r²SCAN, unlike the real metal; the moments lower it by about 40 meV per atom), fcc Pt and O₂ molecules."], "values": {"formation_energy_eV_per_atom": -1.892, "energy_above_hull_meV_per_atom": 55, "cohesive_energy_eV_per_atom": 6.01, "band_gap_eV": 0.0, "states_at_fermi_level_per_eV_per_atom": 0.73, "unenhanced_sommerfeld_coefficient_mJ_per_K2_per_mol_of_atoms": 1.73, "density_g_per_cm3": 6.97, "volume_Å3_per_atom": 16.48, "magnetic_order": "none", "formation_energy_with_spin_orbit_eV_per_atom": -1.892, "band_gap_with_spin_orbit_eV": 0.0, "states_at_fermi_level_with_spin_orbit_per_eV_per_atom": 0.68, "dimensions_of_bonding": 3, "is_polar": false, "nearest_neighbours_Å": {"Sc–O": 2.26, "Sc–Pt": 2.72}, "neighbours": {"Sc1": "2 O at 2.26 Å (147° apart), 2 Pt at 2.72 Å and 10 Sc (4 at 3.15, 4 at 3.29 and 2 at 3.36 Å)", "Sc2": "2 O at 2.30 Å (94° apart), 3 Pt (2 at 2.73 and 1 at 3.00 Å) and 10 Sc at 3.14 to 3.36 Å", "Pt": "8 Sc (2 at 2.72, 4 at 2.73 and 2 at 3.00 Å)", "O": "6 Sc (2 at 2.26 and 4 at 2.30 Å) [OSc₆ octahedron, angles 86 to 94°]"}, "shortest_distances_of_other_pairs_Å": {"Pt–Pt": 3.36}, "lowest_mixture_of_other_formulas": [{"formula": "Sc2Pt", "space_group": "Pnma", "share_of_atoms": 0.6, "formation_energy_eV_per_atom": -1.047, "structure_is_from": "the Materials Project"}, {"formula": "Sc2O3", "space_group": "Ia-3", "share_of_atoms": 0.333, "formation_energy_eV_per_atom": -3.857, "structure_is_from": "the Materials Project"}, {"formula": "Sc", "share_of_atoms": 0.067}], "energy_above_that_mixture_meV_per_atom": 22}, "structure": {"cell": {"a": 3.355, "b": 11.334, "c": 8.665}, "sites": [["Sc", "4c", 0, 0.0562, 0.25], ["Sc", "8f", 0, 0.3697, 0.0617], ["Pt", "4c", 0, 0.7456, 0.25], ["O", "4a", 0, 0, 0]], "relaxed_in": "r²SCAN", "before_relaxation": {"source": "a calculated one from the Open Quantum Materials Database", "space_group": "Cmcm", "cell": {"a": 3.356, "b": 11.464, "c": 8.606}, "sites": [["Sc", "4c", 0, 0.0529, 0.25], ["Sc", "8f", 0, 0.3696, 0.0591], ["Pt", "4c", 0, 0.7466, 0.25], ["O", "4a", 0, 0, 0]]}}, "notes_on_the_results": {"notes": ["The crystal lies 55 meV per atom above another structure of this formula, one built by analogy in space group I4/mcm. That structure has a formation energy of −1.947 eV per atom and 16.2 Å³ per atom, and is listed with 10 atoms in its primitive cell. On its own mesh of k-points, that structure's gap is zero in r²SCAN.", "The relaxed crystal is itself among the listed phases, one from OQMD.", "No lower state came from starting with parallel or opposed spins. The first, coarse run had moments, which died in the relaxation."]}, "run_times": {"relaxation_and_ground_state": ["The learned potential PET-MAD, first guess at the structure, which DFT may not use (10 atoms): 12 s on 4 vCPUs (AMD EPYC).", "r²SCAN single point, 9 runs (10 atoms): from 12 s (192 k-points, light settings) to 35 s (192 k-points, spin-polarised, light settings) on 4 vCPUs (AMD EPYC), summing to 3.5 min.", "r²SCAN single point, 2 runs (spin-polarised, light settings): 17 s (10 atoms, 192 k-points) and 20 s (20 atoms, 96 k-points) on 16 vCPUs (AMD EPYC).", "r²SCAN relaxation, 3 runs (10 atoms): from 16 s (600 k-points, 4 steps) to 31 s (288 k-points, spin-polarised, 8 steps) on 16 vCPUs (AMD EPYC), summing to 77 s.", "r²SCAN single point with band energies (10 atoms, 288 k-points, bands at 238 k-points): 13 s on 16 vCPUs (AMD EPYC).", "r²SCAN single point with density of states (10 atoms, 108 k-points, 864-point k-mesh for the density of states): 8 s on 16 vCPUs (AMD EPYC).", "r²SCAN+SOC single point with density of states (10 atoms, 108 k-points, 864-point k-mesh for the density of states): 28 s on 16 vCPUs (AMD EPYC).", "Together these used 58 vCPU-minutes."]}}